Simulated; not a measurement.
{"formula": "BiCuF6", "space_group": "Fm-3m", "property": "Bader charges", "method": {"name": "r²SCAN+U (U = 3 eV on Cu), with Bader's analysis of the density", "program": "our DFT code", "known_error": "In our tests on over 100 crystals, our DFT code's and VASP's mean charges of an element differed by 0.01 e in the median, and by about 0.3 e at most, in perchlorates, where our DFT code's match a calculation with all the electrons."}, "notes": ["A Bader charge is not an oxidation state: in a salt it's usually smaller, and in an alloy it also counts how the atoms share the space.", "Our own script averages the atoms' charges, and gives any maximum of the density on a bond between two like atoms of a non-metal or metalloid to those atoms.", "The values leave out spin–orbit coupling.", "The remaining notes are on the crystal's structure and ground state.", "In our tests on five chlorides and bromides, the gap in r²SCAN with a U was up to 1.5 eV too narrow. We have tested no fluoride, whose gap may be several eV too narrow.", "r²SCAN+U can choose the wrong magnetic order, or give one to a crystal that really has none.", "Where Cu is beyond divalent, the gap and the moments can be false: r²SCAN with a U gave both to LaCuO₃, whose films are paramagnetic metals (Wang et al., arXiv:2504.07369, 2025)."], "caution": "The crystal's structure or ground state is in some doubt; see the notes after the results.", "values": {"mean_charges_e": {"Bi": 2.43, "Cu": 1.75, "F": -0.7}, "mean_basin_volumes_Å3": {"Bi": 16.6, "Cu": 7.2, "F": 16.3}}, "structure": {"cell": {"a": 8.221}, "sites": [["Bi", "4a", 0, 0, 0], ["Cu", "4b", 0.5, 0.5, 0.5], ["F", "24e", 0.2687, 0, 0]], "relaxed_in": "r²SCAN+U (U = 3 eV on Cu)", "starting_structure": "a calculated one from the Open Quantum Materials Database"}, "ground_state": {"method": "r²SCAN+U", "program": "our DFT code", "energy_above_hull_meV_per_atom": 53, "magnetic_order": "antiferromagnetic"}, "notes_on_the_results": {"notes": ["The basins leave out 13% of the cell, where the density is under 0.001 electrons per bohr³.", "The remaining notes are on the crystal's structure and ground state.", "Against the structure on which the magnetic orders were first compared, the lowest one's relaxation strains the crystal by up to 1.3% and shifts atoms by up to 0.09 Å."]}, "run_times": {"this_property": ["Our DFT code, r²SCAN+U single point with Bader charges (16 atoms, 360 k-points, spin-polarised): 54 s on 16 vCPUs (AMD EPYC)."]}}